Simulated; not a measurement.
{"formula": "MnNi3", "space_group": "Pm-3m", "property": "vacancy", "of": {"defect": "Ni vacancy", "charge": 0}, "method": {"name": "r²SCAN supercell, relaxed in a fixed cell", "program": "dft", "known_error": "In 25 pure metals the vacancy's energy was 0.3 eV from the measured one on average and up to 1.1 eV off; no alloy or metallic compound was checked, and of magnetic compounds only two oxides, whose O vacancies were 0.3 and 0.9 eV too high."}, "notes": ["It is in a ferromagnetic supercell of 64 atoms that repeats every 10.0 Å.", "In the compound the chemical potential of Ni is at most its element's, and wherever it is lower, the vacancy costs less by as much.", "The remaining notes are on the crystal's structure and ground state.", "r²SCAN can give a metal moments that are too large, or that the real one lacks, and can choose the wrong order."], "structure": {"cell": {"a": 3.549}, "sites": [["Mn", "1a", 0, 0, 0], ["Ni", "3c", 0, 0.5, 0.5]], "relaxed_in": "r²SCAN", "starting_structure": "a measured one from the Crystallography Open Database"}, "values": {"formation_energy_with_its_atom_put_in_its_element_eV": 2.09, "the_same_with_no_atom_moved_eV": 2.13, "element_as": "ferromagnetic fcc Ni (space group Fm-3m)", "change_of_net_moment_muB": -0.2}, "ground_state": {"method": "r²SCAN", "program": "dft", "energy_above_hull_meV_per_atom": 0, "magnetic_order": "ferromagnetic"}, "notes_on_the_results": {"notes": ["Relaxing moves the nearest atoms: 4 Mn by 0.06 Å inwards on average; 8 Ni by 0.01 Å outwards on average.", "A learned potential (PET-OMat) gave DFT its first guess, and found no other low minimum by pushing the atoms around this vacancy."]}, "run_times": {"this_property": ["The learned potential PET-OMat, relaxations of a supercell with a vacancy (63 atoms, 1 defect position): 19 s on 16 vCPUs (Intel Xeon).", "r²SCAN relaxation in a fixed cell, 2 runs (3×3×3 k-mesh, spin-polarised, 4 steps): 49 s (64 atoms) and 55 s (63 atoms) on 16 vCPUs (AMD EPYC).", "r²SCAN single point, 2 runs (4 atoms, spin-polarised): 6 s (432 k-points) and 11 s (3,456 k-points) on 4 vCPUs (AMD EPYC).", "r²SCAN single point, 2 runs (63 atoms, spin-polarised): 57 s (3×3×3 k-mesh) and 3.3 min (6×6×6 k-mesh) on 16 vCPUs (AMD EPYC).", "Together these used 1.7 vCPU-hours.", "Its runs, timed or not, include those on the perfect crystal, but not any shared ones behind its element's energy."]}}